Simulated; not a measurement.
{"formula": "C2H5BrN6PbS", "space_group": "P2_1/c", "property": "orbital make-up of the electronic states", "method": {"name": "r²SCAN+rVV10, with Löwdin's projections of the states", "program": "our DFT code", "known_error": "In our tests on 61 crystals, our DFT code and VASP agreed within 0.05 eV on a centre and 1 point on a share nine times in ten, but another choice of orbitals often changes a share by 10 to 60% of itself, and typically moves a centre by 0.1 eV, or by 0.3 for an early metal's d and 0.7 for a metal's p."}, "notes": ["Our DFT code projects the states on free atoms' orbitals, made orthogonal by Löwdin's method, and our own script averages over energy, so counts and shares are approximate.", "A shell's centre is the mean energy of the middle 80% of its filled states, over all its element's atoms, and its marks are the means around their 10% and 90% points. Its count includes its share of the bonds, so a formally empty shell has one too.", "Energies are from the valence-band top, and states are counted down to −12 eV, or −17 for Pb 6s. A shell may have gaps between its marks, so its centre is a mean and needn't be a level. Weight in a distant band can pull a mark far out, and the centre too.", "The shares of the highest filled and the lowest empty state are means over any states that are degenerate with them. Those within 0.3 eV can differ, since a flatter band nearby can outweigh that state.", "The rest of the states lies in shells that aren't named, such as most elements' outer s, or in no orbital, as between the atoms.", "These states are calculated without spin–orbit coupling, which would split Br 4p and Pb 6p.", "The remaining notes are on the crystal's structure and ground state.", "Without spin–orbit coupling, the gap in r²SCAN+rVV10 of a halide of Tl or Pb is typically about 10% too narrow.", "With spin–orbit coupling a gap in r²SCAN+rVV10 is usually too narrow, so it needn't be nearer the real one than the gap without."], "caution": "Some of these results are doubtful; see the notes after them.", "values": {"filled_shells": {"Pb 6s": {"electrons_per_atom": 1.9, "centre_eV": -6.27, "lower_mark_eV": -8.5, "upper_mark_eV": -1.0}, "Pb 6p": {"electrons_per_atom": 1.2, "centre_eV": -3.19, "lower_mark_eV": -5.6, "upper_mark_eV": -1.2}, "C 2p": {"electrons_per_atom": 2.0, "centre_eV": -6.4, "lower_mark_eV": -10.9, "upper_mark_eV": -2.0}, "N 2p": {"electrons_per_atom": 3.6, "centre_eV": -5.82, "lower_mark_eV": -10.4, "upper_mark_eV": -1.4}, "H 1s": {"electrons_per_atom": 0.5, "centre_eV": -7.88, "lower_mark_eV": -10.5, "upper_mark_eV": -3.0}, "S 3p": {"electrons_per_atom": 4.3, "centre_eV": -2.04, "lower_mark_eV": -5.7, "upper_mark_eV": -0.2}, "Br 4p": {"electrons_per_atom": 5.6, "centre_eV": -1.76, "lower_mark_eV": -2.8, "upper_mark_eV": -1.1}}, "shares_within_0.3_eV_of_the_valence_band_top_percent": {"S 3p": 40, "N 2p": 33, "Br 4p": 10, "C 2p": 6, "Pb 6s": 5, "Pb 6p": 3, "H 1s": 1, "the rest": 2}, "shares_within_0.3_eV_of_the_conduction_band_bottom_percent": {"Pb 6p": 49, "C 2p": 14, "N 2p": 13, "S 3p": 5, "Br 4p": 4, "H 1s": 3, "the rest": 11}, "shares_of_the_highest_filled_state_percent": {"S 3p": 37, "N 2p": 32, "Br 4p": 12, "Pb 6s": 6, "C 2p": 6, "Pb 6p": 3, "H 1s": 1, "the rest": 2}, "shares_of_the_lowest_empty_state_percent": {"Pb 6p": 49, "C 2p": 16, "N 2p": 14, "Br 4p": 5, "S 3p": 5, "H 1s": 2, "the rest": 9}}, "structure": {"cell": {"a": 9.822, "b": 11.415, "c": 7.498, "beta": 106.67}, "sites": [["Pb", "4e", 0.1541, 0.1618, 0.4294], ["C", "4e", 0.114, 0.7395, 0.9215], ["C", "4e", 0.2599, 0.6062, 0.8738], ["N", "4e", 0.0651, 0.6355, 0.9505], ["N", "4e", 0.1585, 0.5512, 0.9236], ["N", "4e", 0.2383, 0.7231, 0.8733], ["N", "4e", 0.3238, 0.6939, 0.3209], ["N", "4e", 0.3609, 0.0643, 0.2994], ["N", "4e", 0.3754, 0.5567, 0.8406], ["H", "4e", 0.2616, 0.6217, 0.277], ["H", "4e", 0.341, 0.0769, 0.159], ["H", "4e", 0.4028, 0.669, 0.4369], ["H", "4e", 0.4302, 0.6053, 0.7694], ["H", "4e", 0.4548, 0.1036, 0.3651], ["S", "4e", 0.0387, 0.6266, 0.4323], ["Br", "4e", 0.3576, 0.1221, 0.8323]], "relaxed_in": "r²SCAN+rVV10", "starting_structure": "a measured one from the Crystallography Open Database"}, "ground_state": {"method": "r²SCAN+rVV10", "program": "our DFT code", "energy_above_hull_meV_per_atom": 262, "magnetic_order": "none"}, "notes_on_the_results": {"notes": ["What a shell has below the lowest energy that is counted, as in the 2s bands of N, O and F, is left out, so its count can be short. That limit may run through a band here, so the marks and centres of C 2p, N 2p and H 1s may depend on it.", "The remaining notes are on the crystal's structure and ground state.", "The ground state's band edges weren't searched for again with spin–orbit coupling, so its gap with that may be too wide."]}, "run_times": {"this_property": ["Our DFT code, r²SCAN+rVV10 single point with density of states (64 atoms, 36 k-points, 240-point k-mesh for the density of states): 3.9 min on 16 vCPUs (Intel Xeon)."]}}